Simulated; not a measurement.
{"series": "Ions by the loss of X from SeX4, in the gas", "what_changes": "the ligand X", "about": "These values are gathered from the members' own records, and the series may have further members that aren't given here. A pair of members is compared in the methods that have both. The methods disagree on it if two put it in opposite orders, each by more than any stated margin, and it's otherwise too close to tell if one is within that margin. Signs are counted likewise. A percentage is null where the mean size is within the margin. Agreement between methods doesn't show that they're right.", "quantities": [{"quantity": "the threshold at 0 K of dissociative attachment, with the electron on what is lost, in eV", "methods_and_checks": ["A threshold is the least energy that an electron has to bring for the parts at rest, with no barrier or resonance calculated, and a negative one means that the step gives out energy. Single points in PySCF, in a triple-zeta basis with diffuse functions (quadruple zeta for CCSD(T)), on ωB97X-D3(BJ) structures, with a shared spin–orbit shift and, unless the value is vertical, zero-point energy. A member may never have been made. Each ion has the lowest form that any start reached. Other isomers weren't searched for, and may lie lower. Thresholds of attachment aren't checked against measurements."], "members": [{"member": "e⁻ + SeF4 → SeF3 + F⁻ (X = F)", "ωB97M-V": 0.52, "PBE0-D3(BJ)": 0.53, "r²SCAN-D4": 0.58, "B2GP-PLYP-D3(BJ)": 0.44, "CCSD(T)": 0.64}, {"member": "e⁻ + SeCl4 → SeCl3 + Cl⁻ (X = Cl)", "ωB97M-V": -1.74, "PBE0-D3(BJ)": -1.65, "r²SCAN-D4": -1.69, "B2GP-PLYP-D3(BJ)": -1.69, "CCSD(T)": -1.65}, {"member": "e⁻ + SeBr4 → SeBr3 + Br⁻ (X = Br)", "ωB97M-V": -2.14, "PBE0-D3(BJ)": -2.0, "r²SCAN-D4": -2.05, "B2GP-PLYP-D3(BJ)": -1.99, "CCSD(T)": -2.06}, {"member": "e⁻ + SeI4 → SeI3 + I⁻ (X = I)", "ωB97M-V": -2.49, "PBE0-D3(BJ)": -2.3, "r²SCAN-D4": -2.42, "B2GP-PLYP-D3(BJ)": -2.21, "CCSD(T)": -2.39}], "agreement": {"margin": 0.05, "all methods": {"on_each_member's_sign": {"agree": 4, "disagree": 0}, "on_each_pair's_order": {"agree": 6, "disagree": 0}}, "PBE0-D3(BJ) against ωB97M-V": {"on_each_member's_sign": {"agree": 4, "disagree": 0}, "on_each_pair's_order": {"agree": 6, "disagree": 0}, "mean_difference": 0.108, "mean_absolute_difference_as_percent_of_the_mean_size": 6.2, "mean_absolute_difference_in_changes_between_members_as_percent_of_their_mean_size": 6.3}, "r²SCAN-D4 against ωB97M-V": {"on_each_member's_sign": {"agree": 4, "disagree": 0}, "on_each_pair's_order": {"agree": 6, "disagree": 0}, "mean_difference": 0.0675, "mean_absolute_difference_as_percent_of_the_mean_size": 3.9, "mean_absolute_difference_in_changes_between_members_as_percent_of_their_mean_size": 1.4}, "B2GP-PLYP-D3(BJ) against ωB97M-V": {"on_each_member's_sign": {"agree": 4, "disagree": 0}, "on_each_pair's_order": {"agree": 6, "disagree": 0}, "mean_difference": 0.1, "mean_absolute_difference_as_percent_of_the_mean_size": 8.1, "mean_absolute_difference_in_changes_between_members_as_percent_of_their_mean_size": 12.5}, "CCSD(T) against ωB97M-V": {"on_each_member's_sign": {"agree": 4, "disagree": 0}, "on_each_pair's_order": {"agree": 6, "disagree": 0}, "mean_difference": 0.0975, "mean_absolute_difference_as_percent_of_the_mean_size": 5.7, "mean_absolute_difference_in_changes_between_members_as_percent_of_their_mean_size": 1.4}}}, {"quantity": "the threshold at 0 K of dissociative ionisation, in eV", "methods_and_checks": ["A threshold is the least energy that an electron has to bring for the parts at rest, with no barrier or resonance calculated, and a negative one means that the step gives out energy. Single points in PySCF, in a triple-zeta basis with diffuse functions (quadruple zeta for CCSD(T)), on ωB97X-D3(BJ) structures, with a shared spin–orbit shift and, unless the value is vertical, zero-point energy. A member may never have been made. Each ion has the lowest form that any start reached. Other isomers weren't searched for, and may lie lower. The check that follows covers only the members that are marked as within it. On 16 measured thresholds of dissociative ionisation (of halomethanes, three hydrides and three carbonyls), ωB97M-V is off by a mean of 0.25 eV (2.1%), which passes the limit of 3% that was set beforehand, as do its trends."], "members": [{"member": "e⁻ + SeF4 → SeF3⁺ + F + 2 e⁻ (X = F)", "ωB97M-V": 12.63, "PBE0-D3(BJ)": 12.61, "r²SCAN-D4": 12.75, "B2GP-PLYP-D3(BJ)": 12.59, "CCSD(T)": 12.63}, {"member": "e⁻ + SeCl4 → SeCl3⁺ + Cl + 2 e⁻ (X = Cl)", "ωB97M-V": 9.87, "PBE0-D3(BJ)": 10.02, "r²SCAN-D4": 10.13, "B2GP-PLYP-D3(BJ)": 9.9, "CCSD(T)": 9.87}, {"member": "e⁻ + SeBr4 → SeBr3⁺ + Br + 2 e⁻ (X = Br)", "ωB97M-V": 8.93, "PBE0-D3(BJ)": 9.21, "r²SCAN-D4": 9.34, "B2GP-PLYP-D3(BJ)": 9.11, "CCSD(T)": 9.04}, {"member": "e⁻ + SeI4 → SeI3⁺ + I + 2 e⁻ (X = I)", "ωB97M-V": 7.95, "PBE0-D3(BJ)": 8.32, "r²SCAN-D4": 8.36, "B2GP-PLYP-D3(BJ)": 8.23, "CCSD(T)": 8.05}], "agreement": {"margin": 0.05, "all methods": {"on_each_member's_sign": {"agree": 4, "disagree": 0}, "on_each_pair's_order": {"agree": 6, "disagree": 0}}, "PBE0-D3(BJ) against ωB97M-V": {"on_each_member's_sign": {"agree": 4, "disagree": 0}, "on_each_pair's_order": {"agree": 6, "disagree": 0}, "mean_difference": 0.195, "mean_absolute_difference_as_percent_of_the_mean_size": 2.1, "mean_absolute_difference_in_changes_between_members_as_percent_of_their_mean_size": 8.7}, "r²SCAN-D4 against ωB97M-V": {"on_each_member's_sign": {"agree": 4, "disagree": 0}, "on_each_pair's_order": {"agree": 6, "disagree": 0}, "mean_difference": 0.3, "mean_absolute_difference_as_percent_of_the_mean_size": 3.0, "mean_absolute_difference_in_changes_between_members_as_percent_of_their_mean_size": 6.8}, "B2GP-PLYP-D3(BJ) against ωB97M-V": {"on_each_member's_sign": {"agree": 4, "disagree": 0}, "on_each_pair's_order": {"agree": 6, "disagree": 0}, "mean_difference": 0.113, "mean_absolute_difference_as_percent_of_the_mean_size": 1.3, "mean_absolute_difference_in_changes_between_members_as_percent_of_their_mean_size": 7.4}, "CCSD(T) against ωB97M-V": {"on_each_member's_sign": {"agree": 4, "disagree": 0}, "on_each_pair's_order": {"agree": 6, "disagree": 0}, "mean_difference": 0.0525, "mean_absolute_difference_as_percent_of_the_mean_size": 0.5, "mean_absolute_difference_in_changes_between_members_as_percent_of_their_mean_size": 2.9}}}, {"quantity": "the threshold at 0 K of dissociative attachment, with the electron on what remains, in eV", "methods_and_checks": ["A threshold is the least energy that an electron has to bring for the parts at rest, with no barrier or resonance calculated, and a negative one means that the step gives out energy. Single points in PySCF, in a triple-zeta basis with diffuse functions (quadruple zeta for CCSD(T)), on ωB97X-D3(BJ) structures, with a shared spin–orbit shift and, unless the value is vertical, zero-point energy. A member may never have been made. Each ion has the lowest form that any start reached. Other isomers weren't searched for, and may lie lower. Thresholds of attachment aren't checked against measurements."], "members": [{"member": "e⁻ + SeF4 → SeF3⁻ + F (X = F)", "ωB97M-V": 0.67, "PBE0-D3(BJ)": 0.69, "r²SCAN-D4": 0.9, "B2GP-PLYP-D3(BJ)": 0.62, "CCSD(T)": 0.76}, {"member": "e⁻ + SeCl4 → SeCl3⁻ + Cl (X = Cl)", "ωB97M-V": -2.14, "PBE0-D3(BJ)": -1.94, "r²SCAN-D4": -1.87, "B2GP-PLYP-D3(BJ)": -2.13, "CCSD(T)": -2.14}, {"member": "e⁻ + SeBr4 → SeBr3⁻ + Br (X = Br)", "ωB97M-V": -2.85, "PBE0-D3(BJ)": -2.51, "r²SCAN-D4": -2.44, "B2GP-PLYP-D3(BJ)": -2.66, "CCSD(T)": -2.77}, {"member": "e⁻ + SeI4 → SeI3⁻ + I (X = I)", "ωB97M-V": -3.39, "PBE0-D3(BJ)": -3.01, "r²SCAN-D4": -3.05, "B2GP-PLYP-D3(BJ)": -3.07, "CCSD(T)": -3.26}], "agreement": {"margin": 0.05, "all methods": {"on_each_member's_sign": {"agree": 4, "disagree": 0}, "on_each_pair's_order": {"agree": 6, "disagree": 0}}, "PBE0-D3(BJ) against ωB97M-V": {"on_each_member's_sign": {"agree": 4, "disagree": 0}, "on_each_pair's_order": {"agree": 6, "disagree": 0}, "mean_difference": 0.235, "mean_absolute_difference_as_percent_of_the_mean_size": 10.4, "mean_absolute_difference_in_changes_between_members_as_percent_of_their_mean_size": 9.5}, "r²SCAN-D4 against ωB97M-V": {"on_each_member's_sign": {"agree": 4, "disagree": 0}, "on_each_pair's_order": {"agree": 6, "disagree": 0}, "mean_difference": 0.313, "mean_absolute_difference_as_percent_of_the_mean_size": 13.8, "mean_absolute_difference_in_changes_between_members_as_percent_of_their_mean_size": 4.7}, "B2GP-PLYP-D3(BJ) against ωB97M-V": {"on_each_member's_sign": {"agree": 4, "disagree": 0}, "on_each_pair's_order": {"agree": 6, "disagree": 0}, "mean_difference": 0.118, "mean_absolute_difference_as_percent_of_the_mean_size": 6.3, "mean_absolute_difference_in_changes_between_members_as_percent_of_their_mean_size": 10.0}, "CCSD(T) against ωB97M-V": {"on_each_member's_sign": {"agree": 4, "disagree": 0}, "on_each_pair's_order": {"agree": 6, "disagree": 0}, "mean_difference": 0.075, "mean_absolute_difference_as_percent_of_the_mean_size": 3.3, "mean_absolute_difference_in_changes_between_members_as_percent_of_their_mean_size": 3.1}}}]}